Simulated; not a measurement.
{"formula": "ZrNiGe", "space_group": "Pnma", "property": "relaxed structure and formation energy", "method": {"name": "r²SCAN", "program": "dft", "known_error": "On alloys and other crystals with few anions or none in our tests, it missed measured formation enthalpies by 0.05 eV per atom and volumes by 1.5% on average. Its competing phases and elements may have used one too. Put on one zero, their energies agreed within 0.13 meV per atom in nine of ten, but about one magnetic run in fifty ended in another state."}, "notes": ["The hull is built from a list of measured and predicted phases of these elements, in the same method. Most of those were relaxed by a learned potential and then loosely by DFT, which in a few left the potential's cell as it was.", "In our tests the cohesive energies of 22 transition metals missed by 0.4 eV per atom on average, and a compound carries its elements' errors in proportion.", "The states at the Fermi level are averaged over about 0.1 eV.", "The formation energy is relative to ω-Zr (lower in r²SCAN than its usual form), ferromagnetic fcc Ni and diamond Ge."], "structure": {"cell": {"a": 6.56, "b": 3.879, "c": 7.328}, "sites": [["Zr", "4c", 0.0165, 0.25, 0.1914], ["Ni", "4c", 0.1395, 0.25, 0.5625], ["Ge", "4c", 0.2676, 0.25, 0.8873]], "relaxed_in": "r²SCAN", "before_relaxation": {"source": "a calculated one from the Materials Project", "space_group": "Pnma", "cell": {"a": 6.558, "b": 3.876, "c": 7.333}, "sites": [["Zr", "4c", 0.017, 0.25, 0.1908], ["Ni", "4c", 0.1395, 0.25, 0.5623], ["Ge", "4c", 0.2675, 0.25, 0.8865]]}}, "values": {"formation_energy_eV_per_atom": -0.822, "energy_above_hull_meV_per_atom": 33, "cohesive_energy_eV_per_atom": 5.56, "band_gap_eV": 0.0, "states_at_fermi_level_per_eV_per_atom": 0.17, "unenhanced_sommerfeld_coefficient_mJ_per_K2_per_mol_of_atoms": 0.41, "density_g_per_cm3": 7.93, "volume_Å3_per_atom": 15.54, "magnetic_order": "none", "dimensions_of_bonding": 3, "is_polar": false, "nearest_neighbours_Å": {"Ni–Ge": 2.4, "Zr–Ge": 2.75}, "neighbours": {"Zr": "5 Ge (2 at 2.75, 1 at 2.77 and 2 at 2.80 Å), 6 Ni (3 at 2.84, 1 at 3.10 and 2 at 3.12 Å) and 4 Zr (2 at 3.39 and 2 at 3.42 Å)", "Ni": "4 Ge (2 at 2.40, 1 at 2.47 and 1 at 2.52 Å), 2 Ni at 2.82 Å and 6 Zr (3 at 2.84, 1 at 3.10 and 2 at 3.12 Å)", "Ge": "4 Ni (2 at 2.40, 1 at 2.47 and 1 at 2.52 Å) and 5 Zr (2 at 2.75, 1 at 2.77 and 2 at 2.80 Å)"}, "shortest_distances_of_other_pairs_Å": {"Ge–Ge": 3.85}, "lowest_mixture_of_other_formulas": [{"formula": "Zr2NiGe2", "space_group": "C2/m", "share_of_atoms": 0.5, "formation_energy_eV_per_atom": -0.845, "structure_is_from": "Alexandria"}, {"formula": "Zr3Ni4Ge4", "space_group": "Immm", "share_of_atoms": 0.367, "formation_energy_eV_per_atom": -0.759, "structure_is_by_analogy": true}, {"formula": "ZrNi3", "space_group": "P6_3/mmc", "share_of_atoms": 0.133, "formation_energy_eV_per_atom": -0.441, "structure_is_from": "the Materials Project"}], "energy_above_that_mixture_meV_per_atom": -63}, "notes_on_the_results": {"notes": ["DFT reaches this structure both by itself and after a learned potential has taken the relaxation's first steps. No distortion of lower symmetry was looked for, except any that an order of spins or orbitals brings, so the crystal may be unstable against one.", "The crystal lies 33 meV per atom above another structure of this formula, one built by analogy with a form of ZrNiSn, in space group F-43m. That structure has a formation energy of −0.855 eV per atom and 16.8 Å³ per atom, and is listed with 3 atoms in its primitive cell. On its own mesh of k-points, that structure's gap is 0.8 eV in r²SCAN (a full calculation, which looks between those k-points, may find it up to 1 eV narrower, or closed).", "No lower state came from starting with parallel spins.", "It has no gap, as the valence and conduction bands overlap, by at least 0.35 eV."]}, "run_times": {"relaxation_and_ground_state": ["r²SCAN single point, 6 runs (12 atoms): from 12 s (168 k-points, light settings) to 40 s (168 k-points, spin-polarised, light settings) on 4 vCPUs (Intel Xeon), summing to 2.6 min.", "r²SCAN relaxation, 2 runs (12 atoms): 7 s (90 k-points, 2 steps) and 40 s (224 k-points, 8 steps) on 4 vCPUs.", "r²SCAN single point with band energies, 3 runs (12 atoms, 240 k-points): from 18 s (bands at 7 k-points) to 1.8 min (bands at 220 k-points) on 4 vCPUs, summing to 2.4 min.", "r²SCAN single point with band energies (12 atoms, 240 k-points, bands at 652 k-points): 27 s on 16 vCPUs (Intel Xeon).", "Together these used 30 vCPU-minutes."]}}